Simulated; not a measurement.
{"formula": "C4H6K2MoO11", "space_group": "P2_1", "property": "spin–orbit splittings at the band edges", "method": {"name": "r²SCAN with spin–orbit coupling", "program": "dft", "known_error": "In our tests on 11 semiconductors with no atom heavier than tellurium, r²SCAN's split-off energies were typically 5% under the measured ones (in Carrier and Wei, arXiv:cond-mat/0403409), while its gaps are usually too narrow, and its spin splittings have had only one test against measurement (Sakano et al., arXiv:1205.3005)."}, "notes": ["The bands, and so the gap, were made self-consistent with spin–orbit coupling, with no atom moved.", "Coordinates of k are in the reciprocal axes of the conventional cell.", "The remaining notes are on the crystal's structure and ground state.", "In our tests on oxides, the gap in r²SCAN with a U missed measured ones by 0.5 eV on average, and was about as often too wide as too narrow."], "structure": {"cell": {"a": 7.12, "b": 10.497, "c": 7.443, "beta": 95.03}, "sites": [["K", "2a", 0.0887, 0, 0.287], ["K", "2a", 0.3612, 0.2781, 0.0071], ["Mo", "2a", 0.0948, 0.9079, 0.7708], ["H", "2a", 0.1021, 0.1896, 0.6681], ["H", "2a", 0.1792, 0.2896, 0.5495], ["H", "2a", 0.2096, 0.7038, 0.3338], ["H", "2a", 0.3098, 0.5969, 0.8299], ["H", "2a", 0.3814, 0.4399, 0.4044], ["H", "2a", 0.5105, 0.5735, 0.3409], ["C", "2a", 0.2087, 0.6004, 0.3117], ["C", "2a", 0.2193, 0.576, 0.1108], ["C", "2a", 0.3891, 0.544, 0.4106], ["C", "2a", 0.424, 0.5826, 0.6051], ["O", "2a", 0.005, 0.247, 0.1524], ["O", "2a", 0.0401, 0.55, 0.3667], ["O", "2a", 0.1099, 0.4909, 0.0404], ["O", "2a", 0.1352, 0.3074, 0.2883], ["O", "2a", 0.1614, 0.2738, 0.6754], ["O", "2a", 0.2271, 0.8678, 0.6002], ["O", "2a", 0.2532, 0.0345, 0.9031], ["O", "2a", 0.2742, 0.9082, 0.9838], ["O", "2a", 0.2776, 0.5682, 0.6988], ["O", "2a", 0.3364, 0.636, 0.0284], ["O", "2a", 0.4234, 0.1217, 0.3288]], "relaxed_in": "r²SCAN+U+rVV10 (U = 2.7 eV on Mo)", "starting_structure": "a measured one from the Crystallography Open Database"}, "values": {"r²SCAN_gap_without_the_coupling_eV": 3.26, "r²SCAN_gap_with_the_coupling_eV": 3.24, "valence_top_at": "zone-boundary point k = (0.5, 0, −0.5)", "conduction_bottom_at": "near k = (0.42, 0.08, 0)", "valence_spin_splitting_meV": 0, "valence_spin_splitting_coefficient_α_eV_Å": "under 0.05", "conduction_spin_splitting_meV": 3, "conduction_spin_splitting_coefficient_α_eV_Å": "under 0.05"}, "ground_state": {"method": "r²SCAN+U+rVV10", "program": "dft", "energy_above_hull_meV_per_atom": 340, "magnetic_order": "none"}, "notes_on_the_results": {"notes": ["Without the coupling, the conduction edge at the zone-boundary point k = (0.5, 0, 0) has three levels within 60 meV. With it, the second pair of levels there lies 28 meV higher than the first, and the third 105 meV higher. The closest fit to one threefold level has a split-off energy of 80 meV, with the reverse of the coupling's sign in p orbitals. That doesn't count as a value, since without the coupling another level lies only 21 meV beyond them, and may be among those pairs.", "Without the coupling, the valence edge isn't a threefold level that lies clear of the other bands, so it gets no split-off energy.", "Spins at the valence edge: the band's two branches lie within 1 meV of each other. Near the zone-boundary point k = (0.5, 0, −0.5) they have no splitting that is linear in k, or one with a coefficient under 0.05 eV Å.", "Spins at the conduction edge: the band's two branches lie 3.0 meV apart. The edge lies 0.089 Å⁻¹ from the zone-boundary point k = (0.5, 0, 0), where time reversal makes them meet, and under 1 meV lower than the band there. Near that point they have no splitting that is linear in k, or one with a coefficient under 0.05 eV Å. The fit gives about 0.025, which is too small to be resolved here."]}, "run_times": {"this_property": ["r²SCAN single point, 2 runs (48 atoms): 17 s (24 k-points) and 20 s (72 k-points) on 16 vCPUs.", "r²SCAN single point with band energies, 2 runs (48 atoms, 24 k-points): 20 s (bands at 40 k-points) and 69 s (bands at 58 k-points) on 16 vCPUs.", "r²SCAN+SOC single point with band energies (48 atoms, 24 k-points, with a search for the band edges over many further k-points): 2.4 min on 16 vCPUs (AMD EPYC).", "Together these used 71 vCPU-minutes."]}}